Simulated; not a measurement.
{"formula": "MnCr(PO4)2", "space_group": "P2_1/m", "property": "phonon spectrum", "method": {"name": "harmonic phonons by finite displacements in r²SCAN+U", "program": "The DFT code for the forces and phonopy 4.13 for the interpolation, with our own scripts for the force constants and sums", "known_error": "In our tests of r²SCAN on magnetic insulators, mostly with a U, the highest optical frequency at Γ, without any longitudinal shift, was typically 1% from the measured one and at worst 35% (17 crystals), and the entropy, which lacks the spins' part, up to 22% too low (4)."}, "notes": ["The force constants are from frozen waves at 8 distinct wavevectors, on a superlattice that is at least 9 Å across.", "The LO–TO splitting is from Born charges and ε∞ found by perturbation theory with PBEsol+U, on the crystal as relaxed in PBEsol+U, with a U of 2.8 eV on Cr and 3.9 eV on Mn, so the longitudinal modes and the highest frequency are less sure than the rest.", "The optical frequencies at Γ are without the shift of the longitudinal modes.", "On a superlattice under 10 Å across the displacements may be off by 5% or more, since it has few of the long waves on which they rest.", "The sums over the modes are given whether or not the crystal survives to each temperature, and leave out anharmonicity, thermal expansion and the spins' part.", "An instability between the calculated wavevectors could be missed, as could a weak one to a uniform strain.", "The Debye temperature is that of a Debye spectrum with the same mean frequency, and can lie far from the usual one, which rests on the sound waves.", "The dispersion's lines are in the reciprocal axes of the conventional cell, and run from Γ up to the wave that doubles the primitive cell. A point with * is interpolated, which is least sure for the lowest branches, and can make a real mode imaginary. At ζ = 0 the longitudinal modes have their shift for that direction. On a superlattice under 10 Å across, a low mode with * can be off by half or more, as one was in our test of HfVGe.", "Wavevectors q are in the reciprocal axes of the conventional cell.", "The remaining notes are on the crystal's structure and ground state.", "In our tests on oxides, the gap in r²SCAN with a U missed measured ones by 0.5 eV on average, and was about as often too wide as too narrow.", "r²SCAN+U can choose the wrong magnetic order, or give one to a crystal that really has none."], "values": {"has_imaginary_modes": false, "highest_frequency_cm-1": 1221, "optical_frequencies_at_gamma_cm-1": [85, 107, 147, 159, 160, 180, 183, 188, 200, 208, 210, 217, 236, 249, 249, 254, 254, 268, 282, 284, 297, 314, 315, 323, 325, 329, 342, 353, 354, 386, 391, 401, 402, 411, 417, 423, 426, 502, 514, 518, 531, 535, 541, 549, 559, 574, 582, 601, 604, 652, 661, 683, 694, 888, 897, 935, 945, 953, 957, 959, 972, 1010, 1011, 1063, 1090, 1090, 1123, 1140, 1211], "highest_longitudinal_frequency_at_gamma_cm-1": 1215, "frequencies_at_zone_boundary_cm-1": {"q = (0, 0, 1/2)": [58, 60, 66, 72, 123, 125, 138, 177, 178, 179, 187, 203, 204, 217, 225, 228, 250, 252, 256, 257, 271, 278, 281, 282, 303, 308, 311, 316, 338, 340, 367, 375, 379, 391, 396, 405, 418, 427, 437, 449, 502, 514, 518, 535, 538, 549, 550, 559, 574, 584, 601, 602, 655, 659, 692, 698, 889, 896, 937, 944, 956, 958, 966, 967, 1013, 1025, 1064, 1091, 1127, 1134, 1212, 1215], "q = (1/2, 0, 1/2)": [78, 96, 108, 110, 132, 166, 176, 179, 185, 196, 196, 204, 215, 224, 225, 231, 231, 242, 245, 246, 249, 267, 269, 278, 301, 304, 312, 325, 332, 334, 339, 350, 383, 393, 394, 398, 406, 413, 434, 451, 503, 518, 533, 536, 547, 548, 549, 559, 572, 579, 591, 610, 675, 689, 692, 697, 889, 895, 935, 940, 953, 954, 963, 967, 1021, 1028, 1085, 1098, 1101, 1130, 1170, 1201], "q = (0, 1/2, 0)": [80, 80, 114, 114, 137, 137, 151, 151, 183, 183, 196, 196, 231, 231, 245, 245, 251, 251, 265, 265, 278, 278, 284, 284, 310, 310, 332, 332, 343, 343, 359, 359, 384, 384, 407, 407, 423, 423, 438, 438, 514, 514, 525, 525, 533, 533, 565, 565, 582, 582, 598, 598, 672, 672, 672, 672, 929, 929, 948, 948, 958, 958, 995, 995, 1011, 1011, 1079, 1079, 1104, 1104, 1159, 1159], "q = (1/2, 0, 0)": [83, 98, 127, 132, 140, 173, 176, 178, 180, 187, 207, 208, 212, 216, 220, 225, 231, 235, 245, 245, 246, 257, 266, 274, 286, 300, 314, 322, 340, 340, 344, 344, 374, 377, 391, 403, 435, 440, 441, 448, 505, 515, 526, 526, 548, 553, 556, 559, 565, 573, 590, 609, 670, 687, 696, 698, 889, 895, 935, 939, 953, 953, 964, 964, 1020, 1038, 1081, 1091, 1116, 1126, 1182, 1186], "q = (0, 1/2, 1/2)": [97, 97, 126, 126, 137, 137, 146, 146, 184, 184, 203, 203, 229, 229, 234, 234, 251, 251, 259, 259, 273, 273, 281, 281, 305, 305, 329, 329, 342, 342, 369, 369, 390, 390, 411, 411, 428, 428, 432, 432, 514, 514, 521, 521, 547, 547, 555, 555, 581, 581, 596, 596, 672, 672, 673, 673, 930, 930, 949, 949, 959, 959, 972, 972, 1019, 1019, 1086, 1086, 1118, 1118, 1155, 1155], "q = (1/2, 1/2, 0)": [127, 127, 165, 165, 177, 177, 180, 180, 193, 193, 195, 195, 214, 214, 227, 227, 238, 238, 246, 246, 252, 252, 265, 265, 298, 298, 331, 331, 346, 346, 355, 355, 366, 366, 419, 419, 431, 431, 456, 456, 520, 520, 525, 525, 531, 531, 554, 554, 572, 572, 601, 601, 674, 674, 687, 687, 927, 927, 946, 946, 952, 952, 965, 965, 1025, 1025, 1085, 1085, 1113, 1113, 1172, 1172], "q = (1/2, 1/2, 1/2)": [132, 132, 142, 142, 162, 162, 180, 180, 188, 188, 194, 194, 225, 225, 232, 232, 237, 237, 246, 246, 269, 269, 280, 280, 296, 296, 325, 325, 346, 346, 350, 350, 388, 388, 401, 401, 425, 425, 447, 447, 522, 522, 526, 526, 532, 532, 550, 550, 582, 582, 602, 602, 675, 675, 686, 686, 927, 927, 945, 945, 954, 954, 965, 965, 1021, 1021, 1095, 1095, 1103, 1103, 1175, 1175]}, "dispersion_cm-1": {"(ζ, 0, 0)": {"ζ = 0": [0, 0, 0, 85, 107, 147, 159, 160, 180, 183, 190, 207, 208, 210, 217, 236, 249, 254, 254, 255, 268, 282, 284, 310, 313, 317, 323, 325, 329, 342, 353, 355, 386, 391, 401, 403, 411, 417, 426, 438, 502, 514, 518, 531, 538, 549, 549, 559, 578, 582, 604, 609, 661, 680, 685, 694, 888, 897, 935, 945, 953, 957, 960, 972, 1010, 1044, 1063, 1091, 1091, 1140, 1170, 1211], "ζ = 1/4*": [49, 63, 100, 108, 142, 144, 168, 175, 178, 186, 200, 202, 211, 212, 218, 225, 243, 249, 251, 251, 257, 262, 272, 296, 303, 306, 319, 329, 334, 338, 338, 358, 377, 388, 390, 404, 426, 432, 436, 440, 504, 515, 523, 529, 545, 548, 555, 559, 573, 575, 592, 605, 663, 688, 693, 697, 889, 896, 935, 942, 952, 957, 959, 969, 1016, 1041, 1073, 1089, 1102, 1137, 1175, 1198], "ζ = 1/2": [83, 98, 127, 132, 140, 173, 176, 178, 180, 187, 207, 208, 212, 216, 220, 225, 231, 235, 245, 245, 246, 257, 266, 274, 286, 300, 314, 322, 340, 340, 344, 344, 374, 377, 391, 403, 435, 440, 441, 448, 505, 515, 526, 526, 548, 553, 556, 559, 565, 573, 590, 609, 670, 687, 696, 698, 889, 895, 935, 939, 953, 953, 964, 964, 1020, 1038, 1081, 1091, 1116, 1126, 1182, 1186]}, "(0, ζ, 0)": {"ζ = 0": [0, 0, 0, 85, 107, 147, 159, 160, 180, 183, 188, 200, 210, 211, 217, 238, 249, 249, 254, 268, 274, 282, 288, 297, 313, 315, 323, 325, 336, 353, 354, 355, 386, 391, 401, 402, 417, 417, 423, 438, 505, 518, 531, 535, 541, 549, 555, 559, 574, 582, 601, 604, 652, 661, 683, 694, 897, 922, 945, 953, 957, 959, 972, 1010, 1011, 1015, 1063, 1090, 1091, 1123, 1140, 1211], "ζ = 1/4*": [37, 61, 80, 108, 129, 135, 158, 163, 176, 178, 195, 200, 219, 226, 232, 244, 245, 252, 257, 265, 276, 283, 289, 290, 304, 319, 320, 333, 342, 350, 355, 358, 382, 391, 402, 407, 415, 422, 434, 436, 506, 516, 526, 532, 535, 545, 560, 563, 577, 583, 600, 600, 658, 664, 679, 687, 906, 935, 941, 953, 960, 963, 973, 1006, 1010, 1014, 1067, 1087, 1093, 1117, 1144, 1191], "ζ = 1/2": [80, 80, 114, 114, 137, 137, 151, 151, 183, 183, 196, 196, 231, 231, 245, 245, 251, 251, 265, 265, 278, 278, 284, 284, 310, 310, 332, 332, 343, 343, 359, 359, 384, 384, 407, 407, 423, 423, 438, 438, 514, 514, 525, 525, 533, 533, 565, 565, 582, 582, 598, 598, 672, 672, 672, 672, 929, 929, 948, 948, 958, 958, 995, 995, 1011, 1011, 1079, 1079, 1104, 1104, 1159, 1159]}, "(0, 0, ζ)": {"ζ = 0": [0, 0, 0, 85, 107, 147, 159, 160, 180, 183, 189, 201, 208, 210, 217, 236, 249, 250, 254, 254, 268, 282, 284, 297, 313, 315, 323, 325, 329, 342, 353, 355, 386, 391, 401, 411, 417, 418, 426, 455, 502, 514, 518, 531, 536, 549, 552, 559, 574, 582, 602, 604, 653, 661, 693, 694, 888, 897, 935, 945, 957, 958, 959, 972, 1010, 1026, 1063, 1091, 1121, 1140, 1201, 1211], "ζ = 1/4*": [33, 35, 56, 87, 97, 138, 160, 175, 175, 180, 184, 195, 207, 217, 224, 230, 250, 253, 253, 257, 268, 282, 283, 288, 310, 312, 313, 319, 335, 341, 360, 364, 383, 393, 397, 408, 418, 427, 429, 453, 502, 514, 518, 533, 537, 549, 551, 559, 574, 583, 601, 604, 654, 660, 692, 696, 889, 897, 936, 944, 956, 959, 962, 970, 1012, 1025, 1063, 1091, 1124, 1138, 1206, 1213], "ζ = 1/2": [58, 60, 66, 72, 123, 125, 138, 177, 178, 179, 187, 203, 204, 217, 225, 228, 250, 252, 256, 257, 271, 278, 281, 282, 303, 308, 311, 316, 338, 340, 367, 375, 379, 391, 396, 405, 418, 427, 437, 449, 502, 514, 518, 535, 538, 549, 550, 559, 574, 584, 601, 602, 655, 659, 692, 698, 889, 896, 937, 944, 956, 958, 966, 967, 1013, 1025, 1064, 1091, 1127, 1134, 1212, 1215]}}, "density_of_states": {"bin_width_cm-1": 100, "percent_of_modes": [2, 13, 19, 14, 8, 15, 7, 0, 1, 10, 6, 5, 0]}, "mean_frequency_cm-1": 506, "mean_frequency_by_element_cm-1": {"Mn": 270, "Cr": 302, "P": 634, "O": 529}, "debye_temperature_of_the_mean_frequency_K": 971, "widest_gap_cm-1": 185, "branch_groups": [{"branches": 40, "range_cm-1": [0, 458], "kinetic_energy_percent": {"O": 61, "Cr": 14, "Mn": 14, "P": 11}}, {"branches": 10, "range_cm-1": [502, 584], "kinetic_energy_percent": {"O": 80, "P": 15}}, {"branches": 2, "range_cm-1": [590, 610], "kinetic_energy_percent": {"O": 72, "P": 19}}, {"branches": 4, "range_cm-1": [652, 703], "kinetic_energy_percent": {"O": 71, "P": 21}}, {"branches": 16, "range_cm-1": [888, 1221], "kinetic_energy_percent": {"O": 70, "P": 30}}], "zero_point_energy_meV_per_atom": 94.2, "vibrational_free_energy_meV_per_atom": {"50 K": 94, "100 K": 93, "200 K": 88, "298 K": 76, "600 K": 10, "1000 K": -129}, "vibrational_entropy_J_per_K_mol_atoms": {"50 K": 0.5, "100 K": 2.7, "200 K": 8.5, "298 K": 14.1, "600 K": 27.3, "1000 K": 38.9}, "isochoric_heat_capacity_J_per_K_mol_atoms": {"50 K": 1.4, "100 K": 5.3, "200 K": 11.9, "298 K": 15.9, "600 K": 21.5, "1000 K": 23.5}, "isochoric_specific_heat_at_298_K_J_per_g_K": 0.643, "mean_on_site_force_constant_N_per_m": {"Mn": 311, "Cr": 340, "P": 972, "O": 354}, "rms_displacement_along_one_axis_at_298_K_Å": {"Mn": 0.068, "Cr": 0.065, "P": 0.065, "O": 0.083}, "rms_displacement_along_one_axis_at_0_K_Å": {"Mn": 0.039, "Cr": 0.038, "P": 0.039, "O": 0.055}, "rms_displacement_by_axis_at_298_K_Å": {"Mn": {"a": 0.07, "b": 0.067, "c": 0.067}, "Cr": {"a": 0.067, "b": 0.064, "c": 0.064}, "P": {"a": 0.068, "b": 0.066, "c": 0.06}, "O": {"a": 0.081, "b": 0.087, "c": 0.08}}}, "structure": {"cell": {"a": 4.744, "b": 5.758, "c": 9.669, "beta": 91.8}, "sites": [["Mn", "2e", 0.0762, 0.25, 0.224], ["Cr", "2e", 0.4425, 0.25, 0.7262], ["P", "2e", 0.619, 0.25, 0.4101], ["P", "2e", 0.8914, 0.25, 0.9094], ["O", "2e", 0.2029, 0.25, 0.8854], ["O", "2e", 0.2977, 0.25, 0.3839], ["O", "2e", 0.6751, 0.25, 0.5648], ["O", "2e", 0.8378, 0.25, 0.0638], ["O", "4f", 0.2406, 0.5397, 0.6626], ["O", "4f", 0.2703, 0.5454, 0.1651]], "relaxed_in": "r²SCAN+U (U = 1.7 eV on Mn and 1 eV on Cr)", "starting_structure": "a calculated one from the Materials Project"}, "ground_state": {"method": "r²SCAN+U", "program": "dft", "energy_above_hull_meV_per_atom": 26, "magnetic_order": "antiferromagnetic"}, "notes_on_the_results": {"notes": ["The zone's boundary is listed only where a wave doubles the cell. The softest mode there has 44% of its kinetic energy on O, 21% on P, 18% on Mn and 17% on Cr, and moves the atoms mostly along a.", "The forces are those of its calculated antiferromagnetic order at 0 K."]}, "run_times": {"this_property": ["r²SCAN+U single point, 183 runs (spin-polarised): from 21 s (24 atoms, 96 k-points) to 4.1 min (48 atoms, 48 k-points) on 16 vCPUs, summing to 4.4 h.", "PBEsol+U single point, 4 runs (24 atoms, spin-polarised): from 20 s (24 k-points, light settings) to 36 s (36 k-points) on 4 vCPUs (Intel Xeon), summing to 1.9 min.", "PBEsol+U single point (24 atoms, 144 k-points, spin-polarised): 26 s on 16 vCPUs (Intel Xeon).", "PBEsol+U search for the lowest filling of the orbitals, 2 runs (24 atoms, 12 k-points, spin-polarised, light settings): 24 to 45 s each on 4 vCPUs (Intel Xeon).", "PBEsol+U relaxation (24 atoms, 36 k-points, spin-polarised, 6 steps): 35 s on 16 vCPUs (Intel Xeon).", "PBEsol+U single point with band energies, 2 runs (24 atoms, 144 k-points, spin-polarised): 45 s (bands at 10 k-points) and 50 s (bands at 93 k-points) on 16 vCPUs (Intel Xeon).", "PBEsol+U DFPT permittivity and Born charges with their ground state (24 atoms, 80 k-points, further k-points of its own for the field's response, spin-polarised): 3.9 min on 16 vCPUs (Intel Xeon).", "phonopy, phonon spectrum and thermal properties from given force constants (24 atoms): 7 s on 4 vCPUs (AMD EPYC).", "phonopy, phonon density of states from given force constants (24 atoms): 3 s on 4 vCPUs (AMD EPYC).", "phonopy, phonon dispersion from given force constants (24 atoms): 2 s on 4 vCPUs (AMD EPYC).", "Together these used 72 vCPU-hours."]}}